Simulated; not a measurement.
{"formula": "Dy3Ir4Ge13", "space_group": "Pm-3n", "property": "relaxed structure and formation energy", "method": {"name": "r²SCAN", "program": "our DFT code", "known_error": "On compounds of trivalent lanthanides with 4f in the core in our tests, it missed measured volumes by 1.5% and five formation enthalpies by 0.1 eV per atom on average. Its competing phases and elements may have used any of our builds. Put on one zero, their energies agreed within 0.13 meV per atom in nine of ten, but about one magnetic run in fifty ended in another state."}, "notes": ["A learned potential took the relaxation's first steps, and DFT finished it. No distortion of lower symmetry was looked for, except any that an order of spins or orbitals brings, so the crystal may be unstable against one.", "The values with spin–orbit coupling rest on a further run, with no atom moved. All the others leave it out. The coupling's change in the states at the Fermi level is from a coarse mesh of k-points, which in our tests left it up to 0.06 per eV per atom off.", "The hull is built from a list of measured and predicted phases of these elements, in the same method. Most of those were relaxed by a learned potential and then loosely by DFT, which in a few left the potential's cell as it was.", "The states at the Fermi level are averaged over about 0.1 eV.", "A label such as Ge1 counts that element's sites, in the structure's order.", "The formation energy is relative to hcp Dy (taken without spin, though weak 5d moments would lower that metal by about 20 meV per atom in r²SCAN with 4f frozen), fcc Ir and diamond Ge.", "Our list of phases has no other structure of this formula, so none was compared.", "Dy is calculated as trivalent, with its 4f electrons held in the core, so their moment and levels are left out. Its PAW file is pslibrary's, regenerated with an added f projector that was set by agreement with VASP.", "Holding 4f in the core leaves false steps in formation energy from one lanthanide to the next. The energy above the hull mostly cancels these steps. A frozen 4f shell overstates the lanthanides' contraction.", "Its values with spin–orbit coupling are our DFT code's without it, plus the changes that VASP finds in r²SCAN, since our DFT code can't add it with our PAW files that hold 4f electrons in the core."], "structure": {"cell": {"a": 8.974}, "sites": [["Dy", "6c", 0.25, 0, 0.5], ["Ir", "8e", 0.25, 0.25, 0.25], ["Ge", "2a", 0, 0, 0], ["Ge", "24k", 0, 0.1444, 0.3063]], "relaxed_in": "r²SCAN", "before_relaxation": {"source": "a calculated one from the Materials Project", "space_group": "Pm-3n", "cell": {"a": 9.064}, "sites": [["Dy", "6c", 0.25, 0, 0.5], ["Ir", "8e", 0.25, 0.25, 0.25], ["Ge", "2a", 0, 0, 0], ["Ge", "24k", 0, 0.1459, 0.3089]]}}, "values": {"formation_energy_eV_per_atom": -0.515, "energy_above_hull_meV_per_atom": 59, "band_gap_eV": 0.0, "states_at_fermi_level_per_eV_per_atom": 0.34, "unenhanced_sommerfeld_coefficient_mJ_per_K2_per_mol_of_atoms": 0.8, "density_g_per_cm3": 10.11, "volume_Å3_per_atom": 18.07, "magnetic_order_without_4f_moments": "none", "formation_energy_with_spin_orbit_eV_per_atom": -0.508, "band_gap_with_spin_orbit_eV": 0.0, "states_at_fermi_level_with_spin_orbit_per_eV_per_atom": 0.33, "dimensions_of_bonding": 3, "is_polar": false, "nearest_neighbours_Å": {"Ir–Ge": 2.49, "Ge–Ge": 2.59, "Dy–Ge": 3.12}, "neighbours": {"Dy": "12 Ge (8 at 3.12 and 4 at 3.23 Å) and 4 Ir at 3.17 Å", "Ir": "6 Ge at 2.49 Å and 3 Dy at 3.17 Å", "Ge1": "12 Ge at 3.04 Å [distorted icosahedron]", "Ge2": "2 Ir at 2.49 Å, 4 Ge (1 at 2.59, 1 at 3.04 and 2 at 3.10 Å) and 3 Dy (2 at 3.12 and 1 at 3.23 Å)"}, "lowest_mixture_of_other_formulas": [{"formula": "DyIrGe2", "space_group": "Immm", "share_of_atoms": 0.5, "formation_energy_eV_per_atom": -0.883, "structure_is_from": "the Materials Project"}, {"formula": "DyIr3Ge7", "space_group": "R-3c", "share_of_atoms": 0.275, "formation_energy_eV_per_atom": -0.482, "structure_is_from": "Alexandria"}, {"formula": "Ge", "share_of_atoms": 0.225}], "energy_above_that_mixture_meV_per_atom": 59}, "notes_on_the_results": {"notes": ["The relaxed crystal is itself among the listed phases, one from the Materials Project, and the Materials Project or the COD lists a sample in its space group.", "No lower state came from starting with parallel spins."]}, "run_times": {"relaxation_and_ground_state": ["The learned potential PET-OMat, first guess at the structure, which DFT may not use (40 atoms): 11 s on 4 vCPUs (AMD EPYC).", "Our DFT code, r²SCAN single point, 3 runs (40 atoms, spin-polarised): from 12 s (54 k-points, light settings) to 26 s (3×3×3 k-mesh) on 16 vCPUs, summing to 61 s.", "Our DFT code, r²SCAN single point (40 atoms, 54 k-points, light settings): 36 s on 4 vCPUs (Intel Xeon).", "Our DFT code, r²SCAN relaxation, 2 runs (40 atoms): 33 s (128 k-points, 3 steps) and 36 s (54 k-points, 5 steps) on 16 vCPUs (Intel Xeon).", "Our DFT code, r²SCAN single point with band energies (40 atoms, 54 k-points, bands at 36 k-points): 59 s on 16 vCPUs (Intel Xeon)."]}}